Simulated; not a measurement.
{"material": "amorphous SiO₂/largely crystalline HfO₂ with an oxide layer of 75% Ba and 25% Gd", "family": "dipole layers between amorphous silica and largely crystalline hafnia", "design": {"dopant": "Gd", "codopant": "Ba", "share": 75}, "added_cations_1e14_per_cm2": {"Ba": 5.44, "Gd": 1.81}, "method": "Learned potentials made this structure. NEP89 quenched the two films, and PET-MAD relaxed them, and then, with every mass set to 25 u, melted the middle of the stack at 5000 K, held it at 3200 K for 4.5 ps, cooled it to 1400 K in 9 ps and then to 100 K, and relaxed it. r²SCAN in VASP at 420 eV (PAW, Γ point, dipole correction) then relaxed it for up to 12 steps, towards 0.12 eV/Å. Atoms tagged 0 stayed where the potentials put them, and those tagged 2 moved as one body. A threshold shift is the vacuum step of a blank, which is the same stack with a layer of HfO₂, less this stack's. The learned potential is poor for open 4f shells, so it melted Y in place of Gd, and only the DFT relaxation tells the two apart. There Gd is trivalent, with its 4f electrons held in the core, so their levels are left out of the gap. Our DFT code has no PAW file of Eu, Gd or Yb with 4f in the core, so VASP calculated these cells. The undoped ones are our DFT code's.", "check_against_measurements": "This method missed its check: for six elements, differences between mean shifts were 0.32 V off, where 0.25 was allowed and predicting no change gives 0.44. That supports a large change's direction, and not its size. The other quantities are unchecked. No measured shift was compared for Ba. Measured with Gd alone, in other stacks: about −0.35 V from a cap of unknown dose, though +0.11 V without the gate's silicon overlayer (Caraveo-Frescas et al., Applied Physics Letters, 2012).", "limits": "There is no silicon channel, gate metal or fixed charge, and the layer was put at the interface by hand. The potentials have no explicit long-range electrostatics. PET-MAD's energies favour large dipoles more than r²SCAN's do, so it probably exaggerates differences between layers. The slab's free faces can set its gap. The melt's height is fixed by an assumed volume for each oxide, which the added thickness mostly repeats.", "note": "This is one small glass. Its step scatters from glass to glass by 0.6 to 1.2 V, depending on the layer, so only the mean of many is a prediction. A state's shares are of its weight inside VASP's PAW spheres, and another division would give other shares.", "zero_of_the_shifts": "The blank only adds HfO₂ to HfO₂, which should shift nothing, yet its vacuum step lies 0.26 ± 0.05 V from that of the stack with no layer, for an unknown cause. So the zero of these shifts is unsure by about that much, and those from the blank were mostly more negative than the measured ones.", "threshold_shift_of_all_cells_V": {"mean": -1.005, "standard_error": 0.079, "cells": 126, "mean_from_the_stack_with_no_layer": -0.74}, "r2SCAN": {"vacuum_step_hafnia_less_silica_eV": -1.601, "slab_gap_eV": 2.978, "highest_filled_state_shares": {"O": 0.97, "Si": 0.03, "Hf": 0.0, "Ba": 0.0, "Gd": 0.0}, "lowest_empty_state_shares": {"O": 0.15, "Si": 0.0, "Hf": 0.85, "Ba": 0.0, "Gd": 0.0}, "threshold_shift_V": -0.007, "largest_force_left_eV_per_angstrom": 0.716, "dopants": {"Ba": {"effective_coordination_number": 5.13, "oxygen_bond_angstrom": 2.646, "share_of_its_oxygens_on_Si": 0.68, "share_of_its_oxygens_on_Hf": 0.32}, "Gd": {"effective_coordination_number": 5.23, "oxygen_bond_angstrom": 2.278, "share_of_its_oxygens_on_Si": 0.33, "share_of_its_oxygens_on_Hf": 0.56}}, "Si_O_Si_bridges": 43, "oxygens_on_one_Si": 11, "O_O_bonds": 0}, "structure_from_the_learned_potentials": {"cell_angstrom": [10.5, 10.5, 30.0], "elements": "O O O Si O Si O Si O O O Si Si O Si O Si O O Si O O O Si Si O O O Si Si O Si O Si O Si O Si O Si O O Si O Si O O O O Si O O O O O O O O O O Si O Si O Si O O O O O Si O Hf Hf O Hf O O O O O O Hf O Hf Hf O Hf O Hf O O O O O Hf Hf Hf O O Hf O Hf O O O O Hf Hf O O O Hf O O O Hf O O Hf O O O Hf O O O O O O Hf O Hf O O O Hf O O Hf O O Hf O O O O Ba Gd O O Ba Ba O Ba O Ba Gd Ba O O", "tags": "11101001101000111110100100000011100101010110010010110101001111001000111022211212212212111122111211121212112121212212112221222121211121221212122111111111111111111", "positions_angstrom": [[2.648, 5.774, 10.159], [8.171, 10.319, 11.596], [2.23, 10.179, 10.396], [3.048, 6.274, 8.685], [5.664, 5.634, 9.885], [3.704, 4.766, 6.22], [3.866, 1.414, 7.73], [3.652, 0.008, 11.177], [2.16, 2.358, 15.431], [5.513, 8.206, 5.605], [7.068, 6.157, 12.012], [8.765, 9.824, 6.538], [5.03, 0.634, 8.547], [2.208, 0.648, 5.781], [4.834, 8.843, 13.51], [3.716, 3.901, 12.067], [5.641, 7.129, 9.234], [0.118, 9.809, 12.715], [8.327, 1.808, 10.1], [8.962, 6.721, 6.729], [6.401, 8.513, 12.956], [8.94, 5.704, 8.009], [10.147, 10.12, 5.694], [2.495, 4.411, 11.144], [7.987, 1.631, 8.525], [7.657, 6.452, 5.758], [0.04, 3.918, 9.166], [5.44, 9.821, 7.656], [5.764, 9.775, 6.049], [8.961, 4.293, 8.805], [3.956, 9.29, 12.19], [9.546, 9.485, 11.622], [1.588, 2.776, 7.381], [3.611, 1.467, 6.13], [2.461, 5.691, 5.617], [7.149, 7.766, 11.748], [8.666, 0.412, 7.728], [7.72, 1.396, 11.579], [1.766, 6.825, 7.864], [0.955, 10.31, 9.365], [6.324, 6.992, 7.803], [8.158, 4.689, 10.166], [4.947, 2.636, 12.293], [6.371, 1.542, 8.597], [6.106, 6.777, 6.197], [8.624, 2.209, 12.634], [8.414, 3.063, 7.875], [5.112, 5.533, 5.794], [10.288, 9.374, 10.098], [1.471, 6.856, 6.255], [6.484, 8.059, 10.275], [0.533, 1.36, 9.462], [4.819, 0.511, 5.453], [4.707, 0.06, 9.98], [8.879, 8.308, 7.134], [6.117, 3.722, 11.645], [3.632, 4.993, 7.84], [3.628, 3.132, 5.808], [4.327, 7.551, 14.264], [1.179, 4.895, 11.946], [0.712, 2.996, 15.643], [8.817, 7.956, 11.748], [1.202, 9.896, 6.2], [1.726, 8.403, 5.72], [6.715, 4.983, 10.936], [1.096, 9.805, 7.804], [4.09, 7.516, 8.884], [7.354, 10.024, 5.721], [6.131, 1.393, 11.896], [2.213, 3.154, 10.13], [1.202, 2.78, 8.861], [10.402, 6.494, 5.987], [4.06, 9.386, 24.113], [9.316, 9.382, 24.125], [5.206, 0.634, 24.547], [3.335, 9.302, 20.5], [4.484, 5.346, 19.475], [0.28, 2.382, 22.728], [4.056, 7.435, 20.668], [5.532, 5.885, 22.728], [5.202, 4.136, 24.542], [6.855, 7.636, 20.881], [4.056, 5.883, 24.112], [8.062, 2.382, 22.542], [5.522, 0.774, 19.014], [1.397, 0.634, 23.01], [7.255, 4.107, 20.758], [0.343, 9.507, 19.784], [7.069, 2.222, 18.766], [8.361, 6.117, 20.404], [0.283, 9.383, 22.729], [8.057, 5.885, 22.541], [2.216, 9.332, 18.912], [9.282, 8.084, 20.04], [4.812, 7.155, 17.349], [1.392, 7.632, 23.006], [5.428, 1.334, 15.392], [5.97, 4.067, 18.816], [9.285, 0.329, 20.375], [2.766, 0.638, 24.485], [2.821, 2.198, 20.347], [10.459, 7.628, 24.54], [2.641, 6.013, 20.356], [5.202, 7.634, 24.543], [7.314, 1.452, 15.762], [9.918, 5.15, 19.916], [8.02, 0.634, 24.503], [5.419, 7.207, 19.148], [4.057, 2.383, 24.114], [4.119, 0.646, 20.556], [2.805, 5.88, 22.523], [7.31, 10.074, 18.464], [1.393, 4.132, 23.007], [2.811, 9.394, 22.525], [5.16, 9.262, 19.415], [5.537, 9.386, 22.733], [8.271, 2.249, 20.441], [7.099, 5.967, 18.821], [2.762, 4.135, 24.481], [9.314, 2.379, 24.124], [0.277, 5.88, 22.724], [9.588, 2.643, 18.998], [8.017, 7.634, 24.498], [6.648, 4.134, 23.024], [10.459, 4.13, 24.542], [1.862, 2.411, 18.654], [2.81, 2.381, 22.524], [8.327, 5.162, 14.684], [2.763, 7.636, 24.475], [1.547, 0.492, 20.879], [7.74, 9.439, 20.307], [3.665, 1.433, 11.97], [9.311, 5.88, 24.123], [5.675, 4.14, 16.913], [8.016, 4.133, 24.498], [8.066, 9.391, 22.542], [0.632, 4.017, 18.766], [10.463, 0.631, 24.545], [1.518, 7.752, 20.883], [6.652, 0.635, 23.027], [4.664, 0.927, 17.196], [5.536, 2.384, 22.734], [6.647, 7.635, 23.024], [1.846, 4.076, 20.802], [10.363, 10.051, 17.97], [10.032, 1.921, 16.0], [4.59, 2.714, 19.43], [0.097, 6.597, 10.161], [8.408, 3.062, 14.581], [1.857, 5.669, 18.601], [6.808, 0.74, 20.901], [6.434, 6.621, 15.502], [0.932, 1.859, 12.48], [0.112, 3.586, 14.241], [10.408, 6.034, 13.972], [0.667, 4.242, 16.715], [3.36, 5.11, 16.553], [8.793, 1.0, 17.556], [2.112, 0.083, 16.727], [5.162, 2.688, 13.938], [4.984, 10.145, 14.502]]}, "structure_after_r2SCAN": {"cell_angstrom": [10.5, 10.5, 30.0], "elements": "O O O Si O Si O Si O O O Si Si O Si O Si O O Si O O O Si Si O O O Si Si O Si O Si O Si O Si O Si O O Si O Si O O O O Si O O O O O O O O O O Si O Si O Si O O O O O Si O Hf Hf O Hf O O O O O O Hf O Hf Hf O Hf O Hf O O O O O Hf Hf Hf O O Hf O Hf O O O O Hf Hf O O O Hf O O O Hf O O Hf O O O Hf O O O O O O Hf O Hf O O O Hf O O Hf O O Hf O O O O Ba Gd O O Ba Ba O Ba O Ba Gd Ba O O", "tags": "11101001101000111110100100000011100101010110010010110101001111001000111022211212212212111122111211121212112121212212112221222121211121221212122111111111111111111", "positions_angstrom": [[2.637, 5.751, 10.159], [7.975, 10.182, 11.386], [2.143, 10.182, 10.374], [3.048, 6.274, 8.685], [5.674, 5.618, 9.901], [3.704, 4.766, 6.22], [3.866, 1.414, 7.73], [3.575, -0.001, 11.137], [1.826, 1.957, 15.388], [5.513, 8.206, 5.605], [7.063, 6.184, 12.044], [8.765, 9.824, 6.538], [5.03, 0.634, 8.547], [2.208, 0.648, 5.781], [4.687, 8.831, 13.436], [3.726, 3.901, 12.039], [5.636, 7.112, 9.234], [-0.046, 9.944, 12.58], [8.35, 1.789, 10.083], [8.962, 6.721, 6.729], [6.301, 8.536, 12.945], [8.94, 5.704, 8.009], [10.147, 10.12, 5.694], [2.471, 4.38, 11.135], [7.987, 1.631, 8.525], [7.657, 6.452, 5.758], [0.04, 3.918, 9.166], [5.44, 9.821, 7.656], [5.764, 9.775, 6.049], [8.961, 4.293, 8.805], [3.878, 9.231, 12.061], [9.427, 9.477, 11.508], [1.605, 2.8, 7.366], [3.611, 1.467, 6.13], [2.461, 5.691, 5.617], [7.101, 7.818, 11.757], [8.666, 0.412, 7.728], [7.626, 1.281, 11.465], [1.766, 6.825, 7.864], [0.891, 10.314, 9.34], [6.324, 6.992, 7.803], [8.157, 4.673, 10.188], [4.9, 2.574, 12.258], [6.371, 1.542, 8.597], [6.106, 6.777, 6.197], [8.512, 1.958, 12.59], [8.414, 3.063, 7.875], [5.112, 5.533, 5.794], [10.195, 9.36, 10.006], [1.471, 6.856, 6.255], [6.461, 8.05, 10.266], [0.487, 1.37, 9.413], [4.819, 0.511, 5.453], [4.624, 0.048, 9.939], [8.879, 8.308, 7.134], [6.112, 3.785, 11.791], [3.632, 4.993, 7.84], [3.628, 3.132, 5.808], [4.149, 7.484, 14.04], [1.147, 4.797, 11.966], [0.298, 2.432, 15.608], [8.78, 7.939, 11.762], [1.202, 9.896, 6.2], [1.726, 8.403, 5.72], [6.716, 4.983, 10.973], [1.096, 9.805, 7.804], [4.09, 7.516, 8.884], [7.354, 10.024, 5.721], [6.034, 1.416, 11.659], [2.212, 3.138, 10.1], [1.192, 2.776, 8.836], [10.402, 6.494, 5.987], [3.535, 8.581, 23.936], [8.792, 8.576, 23.948], [4.682, -0.172, 24.37], [2.81, 8.462, 20.306], [3.886, 4.54, 19.153], [-0.244, 1.576, 22.552], [3.579, 6.61, 20.42], [5.007, 5.08, 22.551], [4.678, 3.33, 24.366], [6.322, 6.854, 20.698], [3.531, 5.077, 23.936], [7.538, 1.576, 22.365], [5.013, -0.082, 18.897], [0.873, -0.172, 22.834], [6.629, 3.278, 20.617], [-0.163, 8.671, 19.578], [6.543, 1.427, 18.648], [7.776, 5.317, 20.252], [-0.241, 8.577, 22.553], [7.533, 5.079, 22.365], [1.695, 8.544, 18.724], [8.773, 7.229, 19.852], [4.373, 6.234, 17.038], [0.868, 6.826, 22.83], [4.976, 1.242, 15.553], [5.405, 3.223, 18.695], [8.791, -0.485, 20.138], [2.242, -0.168, 24.309], [2.318, 1.354, 20.217], [9.935, 6.822, 24.364], [2.165, 5.215, 20.235], [4.678, 6.828, 24.367], [6.86, 0.981, 15.796], [9.284, 4.227, 19.92], [7.496, -0.172, 24.327], [4.898, 6.411, 18.836], [3.532, 1.577, 23.938], [3.596, -0.2, 20.394], [2.281, 5.074, 22.347], [6.781, 9.263, 18.379], [0.869, 3.326, 22.831], [2.287, 8.588, 22.348], [4.535, 8.429, 19.11], [5.013, 8.58, 22.557], [7.723, 1.462, 20.285], [6.522, 5.09, 18.684], [2.238, 3.329, 24.304], [8.79, 1.573, 23.948], [-0.247, 5.075, 22.548], [9.078, 1.831, 18.886], [7.493, 6.828, 24.322], [6.123, 3.328, 22.847], [9.935, 3.324, 24.366], [1.371, 1.649, 18.531], [2.285, 1.575, 22.348], [7.752, 4.655, 14.786], [2.239, 6.83, 24.299], [1.032, -0.325, 20.708], [7.287, 8.626, 20.172], [3.59, 1.423, 11.935], [8.787, 5.074, 23.947], [4.991, 2.989, 16.771], [7.492, 3.327, 24.321], [7.542, 8.585, 22.366], [0.086, 3.224, 18.78], [9.939, -0.175, 24.368], [1.043, 6.968, 20.725], [6.127, -0.171, 22.851], [4.181, 0.203, 17.142], [5.012, 1.578, 22.558], [6.122, 6.829, 22.848], [1.33, 3.26, 20.651], [9.858, 9.168, 17.771], [9.723, 1.242, 15.895], [4.092, 1.921, 19.41], [0.129, 6.57, 10.27], [7.996, 2.519, 14.604], [1.195, 4.965, 18.588], [6.312, -0.087, 20.756], [5.44, 5.574, 14.693], [0.787, 1.861, 12.377], [-0.268, 3.216, 14.29], [9.684, 5.632, 14.005], [0.102, 3.55, 16.789], [2.724, 4.349, 16.66], [8.322, 0.202, 17.412], [1.673, -0.491, 16.589], [5.13, 2.546, 13.905], [4.65, 10.166, 14.37]]}, "run_times": ["melt and quench of 2 cells with the learned potential PET-MAD, 64 runs (161 atoms): 1,948 to 7,378 s each on 4 vCPUs (AMD EPYC, Intel Xeon).", "r²SCAN relaxation in VASP, 126 runs (161 atoms): 1,208 to 7,001 s each on 16 vCPUs (AMD EPYC, Intel Xeon).", "HSE06 single point in VASP, 4 runs (161 atoms): 1,937 to 2,268 s each on 16 vCPUs (AMD EPYC)."]}